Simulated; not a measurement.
{"formula": "VCrRhPt", "space_group": "I-4m2", "property": "relaxed structure and formation energy", "method": {"name": "r²SCAN", "program": "dft", "known_error": "On magnetic metals in our tests, it missed measured formation enthalpies by 0.08 eV per atom and volumes by 2% on average. Its competing phases and elements may have used any of our builds. Put on one zero, their energies agreed within 0.13 meV per atom in nine of ten, but about one magnetic run in fifty ended in another state."}, "notes": ["A learned potential took the relaxation's first steps, and DFT finished it. No distortion of lower symmetry was looked for, except any that an order of spins or orbitals brings, so the crystal may be unstable against one.", "The values with spin–orbit coupling rest on a further run, with no atom moved and the spins started along c. All the others leave it out.", "The hull is built from a list of measured and predicted phases of these elements, in the same method. Most of those were relaxed by a learned potential and then loosely by DFT, which in a few left the potential's cell as it was.", "In our tests the cohesive energies of 22 transition metals missed by 0.4 eV per atom on average, and a compound carries its elements' errors in proportion.", "The states at the Fermi level are averaged over about 0.1 eV.", "Our list of phases has no other structure of this formula, so none was compared.", "r²SCAN puts the magnetic metals Cr, Fe and Co too low in energy beside many of their compounds, so one that has been made can seem unstable, most of all where that element is among its competing phases. In our tests, the formation energies of CoSb, Co₂P, Zr₂Co, HfCo₂, FeGe, FeSi and Cr₃Si lay about 0.1 to 0.2 eV per atom above measured ones, but those of Pt's alloys with Cr or Fe (CrPt₃, FePt, FePt₃ and Fe₃Pt) lay about as far below.", "r²SCAN can give a metal moments that are too large, or that the real one lacks, and can choose the wrong order."], "values": {"formation_energy_eV_per_atom": -0.423, "energy_above_hull_meV_per_atom": 37, "cohesive_energy_eV_per_atom": 5.24, "band_gap_eV": 0.0, "states_at_fermi_level_per_eV_per_atom": 0.77, "unenhanced_sommerfeld_coefficient_mJ_per_K2_per_mol_of_atoms": 1.82, "density_g_per_cm3": 11.96, "volume_Å3_per_atom": 13.92, "magnetic_order": "antiferromagnetic", "kind_of_order_is_decided_in_this_method": true, "net_moment_μB_per_formula_unit": 0.0, "formation_energy_with_spin_orbit_eV_per_atom": -0.421, "band_gap_with_spin_orbit_eV": 0.0, "states_at_fermi_level_with_spin_orbit_per_eV_per_atom": 0.76, "dimensions_of_bonding": 3, "is_polar": false, "nearest_neighbours_Å": {"Cr–Rh": 2.69, "V–Pt": 2.69, "V–Rh": 2.69}, "neighbours": {"V": "4 Rh at 2.69 Å, 4 Pt at 2.69 Å and 4 Cr at 2.73 Å [cuboctahedron]", "Cr": "4 Rh at 2.69 Å, 4 Pt at 2.69 Å and 4 V at 2.73 Å [cuboctahedron]", "Rh": "4 V at 2.69 Å, 4 Cr at 2.69 Å and 4 Pt at 2.73 Å [cuboctahedron]", "Pt": "4 V at 2.69 Å, 4 Cr at 2.69 Å and 4 Rh at 2.73 Å [cuboctahedron]"}, "shortest_distances_of_other_pairs_Å": {"V–V": 3.86, "Cr–Cr": 3.86, "Rh–Rh": 3.86, "Pt–Pt": 3.86}, "lowest_mixture_of_other_formulas": [{"formula": "CrPt", "space_group": "P4/mmm", "share_of_atoms": 0.5, "formation_energy_eV_per_atom": -0.477, "structure_is_from": "the Materials Project"}, {"formula": "VRh", "space_group": "Cmmm", "share_of_atoms": 0.5, "formation_energy_eV_per_atom": -0.442, "structure_is_from": "the Materials Project"}], "energy_above_that_mixture_meV_per_atom": 37}, "structure": {"cell": {"a": 3.856, "c": 7.487}, "sites": [["V", "2a", 0, 0, 0], ["Cr", "2b", 0, 0, 0.5], ["Rh", "2c", 0, 0.5, 0.25], ["Pt", "2d", 0, 0.5, 0.75]], "relaxed_in": "r²SCAN", "before_relaxation": {"source": "a calculated one from the Alexandria database", "space_group": "I-4m2", "cell": {"a": 3.812, "c": 7.561}, "sites": [["V", "2a", 0, 0, 0], ["Cr", "2b", 0, 0, 0.5], ["Rh", "2c", 0, 0.5, 0.25], ["Pt", "2d", 0, 0.5, 0.75]]}}, "notes_on_the_results": {"notes": ["The formation energy is relative to bcc V, antiferromagnetic bcc Cr, fcc Rh and fcc Pt."]}, "run_times": {"relaxation_and_ground_state": ["The learned potential PET-OMat, first guess at the structure, which DFT may not use (4 atoms): 9 s on 4 vCPUs (AMD EPYC).", "r²SCAN single point (4 atoms, 144 k-points, spin-polarised): 42 s on 4 vCPUs (AMD EPYC).", "r²SCAN relaxation (4 atoms, 800 k-points, spin-polarised, 6 steps): 27 s on 4 vCPUs (AMD EPYC).", "r²SCAN relaxation, 4 runs (spin-polarised): from 16 s (8 atoms, 384 k-points, 5 steps) to 26 s (8 atoms, 384 k-points, 7 steps) on 16 vCPUs (AMD EPYC), summing to 87 s.", "r²SCAN single point, 10 runs: from 8 s (4 atoms, 800 k-points, light settings) to 52 s (8 atoms, 810 k-points, spin-polarised) on 4 vCPUs, summing to 3.7 min.", "r²SCAN single point, 3 runs (spin-polarised, light settings): from 16 s (8 atoms, 500 k-points) to 28 s (16 atoms, 216 k-points) on 16 vCPUs (AMD EPYC), summing to 60 s.", "r²SCAN single point with band energies (8 atoms, 810 k-points, bands at 175 k-points, spin-polarised): 21 s on 16 vCPUs (AMD EPYC).", "r²SCAN single point with density of states (8 atoms, 216 k-points, 1,728-point k-mesh for the density of states, spin-polarised): 19 s on 16 vCPUs (AMD EPYC).", "r²SCAN+SOC single point with density of states (8 atoms, 216 k-points, 1,728-point k-mesh for the density of states): 35 s on 16 vCPUs (AMD EPYC).", "Together these used 79 vCPU-minutes."]}}